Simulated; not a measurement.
{"formula": "InGa7As8", "space_group": "F-43m", "property": "pair of antisites", "of": {"defect": "Ga and In on each other's sites", "charge": 0}, "method": {"name": "r²SCAN supercell, relaxed in a fixed cell", "program": "dft", "known_error": "It wasn't checked against measurement; in seven tests a larger cell changed it by up to 0.34 eV, and may change it by more where the two atoms aren't neighbours or leave their sites."}, "notes": ["Two nearby atoms of unlike elements, from among As, Ga and In, were exchanged in a supercell of 64 atoms that repeats every 11.4 Å, and all atoms were relaxed in the fixed cell.", "Only the neutral defect was calculated, though in a crystal with a gap a charged one may cost less.", "An element's sites are numbered in the order in which the structure lists them."], "structure": {"cell": {"a": 11.448}, "sites": [["In", "4a", 0, 0, 0], ["Ga", "4b", 0.5, 0.5, 0.5], ["Ga", "24g", 0.0001, 0.25, 0.25], ["As", "16e", 0.1298, 0.1298, 0.1298], ["As", "16e", 0.625, 0.625, 0.625]], "relaxed_in": "r²SCAN", "starting_structure": "an ordered model of a disordered alloy, made by putting other elements into a structure from the Materials Project or the Crystallography Open Database and relaxing it with the learned potential PET-OMat"}, "values": {"energy_to_exchange_two_nearby_atoms_eV": -0.23}, "ground_state": {"method": "r²SCAN", "program": "dft", "energy_above_hull_meV_per_atom": 14, "magnetic_order": "none"}, "notes_on_the_results": {"notes": ["The cheapest pair is Ga1–In (5.72 Å), whose exchange takes −0.23 eV. Since that is below zero, the crystal is lower with some atoms exchanged than in this order.", "The mean distance to the atoms that were nearest to each site goes from 2.48 to 2.61 Å with In on Ga1's site (4 As) and from 2.57 to 2.44 Å with Ga on In's site (4 As).", "The crystal's gap in r²SCAN is 0.68 eV, and the swap leaves no level deep in it, and no free electrons or holes.", "A learned potential (PET-OMat) gave DFT its first guesses, and found no other low minimum by pushing the atoms around this pair, leaving aside any in which it goes back. Also relaxed: Ga2–In (4.05 Å), 0.04 eV higher. Further pairs were relaxed only with that potential, which puts As2–Ga2 (2.48 Å), As2–Ga1 (2.48 Å), As1–In (2.57 Å) and 3 more higher, though it can misrank them.", "The remaining notes are on the crystal's structure and ground state.", "At its size, the gap in r²SCAN is typically 20 to 40% too narrow, by our tests, and can be under half the real one."]}, "run_times": {"this_property": ["The learned potential PET-OMat, relaxations of a supercell with an antisite pair (64 atoms, 8 defect positions): 27 s on 16 vCPUs (AMD EPYC).", "r²SCAN relaxation in a fixed cell, 3 runs (64 atoms, 2×2×2 k-mesh): from 90 s (3 steps) to 3.4 min (4 steps) on 4 vCPUs, summing to 8.1 min.", "r²SCAN single point, 8 runs: from 11 s (16 atoms, 32 k-points) to 11 min (64 atoms, 2×2×2 k-mesh, spin-polarised) on 4 vCPUs, summing to 29 min.", "Together these used 2.6 vCPU-hours.", "Its runs, timed or not, include those on the perfect crystal."]}}